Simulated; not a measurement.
{"formula": "Y4Rh7Si6", "space_group": "Im-3m", "property": "relaxed structure and formation energy", "method": {"name": "r²SCAN", "program": "dft", "known_error": "On alloys and other crystals with few anions or none in our tests, it missed measured formation enthalpies by 0.05 eV per atom and volumes by 1.5% on average. Its competing phases and elements may have used any of our builds. Put on one zero, their energies agreed within 0.13 meV per atom in nine of ten, but about one magnetic run in fifty ended in another state."}, "notes": ["A learned potential took the relaxation's first steps, and DFT finished it. No distortion of lower symmetry was looked for, except any that an order of spins or orbitals brings, so the crystal may be unstable against one.", "The hull is built from a list of measured and predicted phases of these elements, in the same method. Most of those were relaxed by a learned potential and then loosely by DFT, which in a few left the potential's cell as it was.", "In our tests the cohesive energies of 22 transition metals missed by 0.4 eV per atom on average, and a compound carries its elements' errors in proportion.", "The states at the Fermi level are averaged over about 0.1 eV.", "A label such as Rh1 counts that element's sites, in the structure's order.", "The formation energy is relative to hcp Y (ferromagnetic in r²SCAN, unlike the real metal; the moments lower that metal by about 40 meV per Y atom), fcc Rh and diamond Si.", "Our list of phases has no other structure of this formula, so none was compared."], "structure": {"cell": {"a": 8.261}, "sites": [["Y", "8c", 0.25, 0.25, 0.25], ["Rh", "2a", 0, 0, 0], ["Rh", "12d", 0.25, 0, 0.5], ["Si", "12e", 0.3332, 0, 0]], "relaxed_in": "r²SCAN", "before_relaxation": {"source": "a calculated one from the Alexandria database", "space_group": "Im-3m", "cell": {"a": 8.3}, "sites": [["Y", "8c", 0.25, 0.25, 0.25], ["Rh", "2a", 0, 0, 0], ["Rh", "12d", 0.25, 0, 0.5], ["Si", "12e", 0.3304, 0, 0]]}}, "values": {"formation_energy_eV_per_atom": -1.093, "energy_above_hull_meV_per_atom": 68, "cohesive_energy_eV_per_atom": 5.95, "band_gap_eV": 0.0, "states_at_fermi_level_per_eV_per_atom": 0.51, "unenhanced_sommerfeld_coefficient_mJ_per_K2_per_mol_of_atoms": 1.2, "density_g_per_cm3": 7.33, "volume_Å3_per_atom": 16.58, "magnetic_order": "none", "dimensions_of_bonding": 3, "is_polar": false, "nearest_neighbours_Å": {"Rh–Si": 2.48, "Y–Rh": 2.92}, "neighbours": {"Y": "6 Rh at 2.92 Å and 6 Si at 3.00 Å", "Rh1": "6 Si at 2.75 Å [octahedron]", "Rh2": "4 Si at 2.48 Å, 4 Rh at 2.92 Å and 4 Y at 2.92 Å", "Si": "5 Rh (4 at 2.48 and 1 at 2.75 Å), 1 Si at 2.76 Å and 4 Y at 3.00 Å"}, "lowest_mixture_of_other_formulas": [{"formula": "YRh2Si2", "space_group": "I4/mmm", "share_of_atoms": 0.662, "formation_energy_eV_per_atom": -1.194, "structure_is_from": "the Materials Project"}, {"formula": "YRh2Si", "space_group": "Cmcm", "share_of_atoms": 0.176, "formation_energy_eV_per_atom": -1.097, "structure_is_by_analogy": true}, {"formula": "Y4Rh4Si3", "space_group": "C2/c", "share_of_atoms": 0.162, "formation_energy_eV_per_atom": -1.093, "structure_is_by_analogy": true}], "energy_above_that_mixture_meV_per_atom": 68}, "notes_on_the_results": {"notes": ["No lower state came from starting with parallel spins."]}, "run_times": {"relaxation_and_ground_state": ["The learned potential PET-MAD, first guess at the structure, which DFT may not use (17 atoms): 12 s on 4 vCPUs (Intel Xeon).", "r²SCAN single point, 5 runs (17 atoms): from 11 s (5×5×5 k-mesh, light settings) to 21 s (7×7×7 k-mesh) on 4 vCPUs (Intel Xeon), summing to 91 s.", "r²SCAN relaxation (17 atoms, 6×6×6 k-mesh, 5 steps): 5 s on 16 vCPUs (Intel Xeon).", "r²SCAN single point with band energies (17 atoms, 6×6×6 k-mesh, bands at 47 k-points): 5 s on 16 vCPUs (AMD EPYC).", "Together these used 9.5 vCPU-minutes."]}}